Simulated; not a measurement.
{"formula": "Zr3NbAl12", "space_group": "P4mm", "property": "relaxed structure and formation energy", "method": {"name": "r²SCAN", "program": "dft", "known_error": "On alloys and other crystals with few anions or none in our tests, it missed measured formation enthalpies by 0.05 eV per atom and volumes by 1.5% on average. Its competing phases and elements may have used any of our builds. Put on one zero, their energies agreed within 0.13 meV per atom in nine of ten, but about one magnetic run in fifty ended in another state."}, "notes": ["A learned potential took the relaxation's first steps, and DFT finished it. No distortion of lower symmetry was looked for, except any that an order of spins or orbitals brings, so the crystal may be unstable against one.", "The hull is built from a list of measured and predicted phases of these elements, in the same method. Most of those were relaxed by a learned potential and then loosely by DFT, which in a few left the potential's cell as it was.", "In our tests the cohesive energies of 22 transition metals missed by 0.4 eV per atom on average, and a compound carries its elements' errors in proportion.", "The states at the Fermi level are averaged over about 0.1 eV.", "A label such as Zr1 counts that element's sites, in the structure's order.", "The formation energy is relative to ω-Zr (lower in r²SCAN than its usual form), bcc Nb and fcc Al.", "Our list of phases has no other structure of this formula, so none was compared.", "The relaxed crystal is itself among the listed phases, one from the Materials Project."], "structure": {"cell": {"a": 3.97, "c": 17.096}, "sites": [["Zr", "1a", 0, 0, 0], ["Zr", "1a", 0, 0, 0.2419], ["Zr", "1b", 0.5, 0.5, 0.5062], ["Nb", "1b", 0.5, 0.5, 0.7421], ["Al", "1a", 0, 0, 0.5009], ["Al", "1a", 0, 0, 0.7491], ["Al", "1b", 0.5, 0.5, 0.2483], ["Al", "1b", 0.5, 0.5, 0.9975], ["Al", "2c", 0.5, 0, 0.1215], ["Al", "2c", 0.5, 0, 0.3745], ["Al", "2c", 0.5, 0, 0.6264], ["Al", "2c", 0.5, 0, 0.8694]], "relaxed_in": "r²SCAN", "before_relaxation": {"source": "a calculated one from the Materials Project", "space_group": "P4mm", "cell": {"a": 3.981, "c": 17.193}, "sites": [["Zr", "1a", 0, 0, 0], ["Zr", "1a", 0, 0, 0.242], ["Zr", "1b", 0.5, 0.5, 0.5066], ["Nb", "1b", 0.5, 0.5, 0.7417], ["Al", "1a", 0, 0, 0.4994], ["Al", "1a", 0, 0, 0.7491], ["Al", "1b", 0.5, 0.5, 0.2484], ["Al", "1b", 0.5, 0.5, 0.9989], ["Al", "2c", 0.5, 0, 0.1219], ["Al", "2c", 0.5, 0, 0.3741], ["Al", "2c", 0.5, 0, 0.6265], ["Al", "2c", 0.5, 0, 0.8693]]}}, "values": {"formation_energy_eV_per_atom": -0.488, "energy_above_hull_meV_per_atom": 26, "cohesive_energy_eV_per_atom": 4.65, "band_gap_eV": 0.0, "states_at_fermi_level_per_eV_per_atom": 0.26, "unenhanced_sommerfeld_coefficient_mJ_per_K2_per_mol_of_atoms": 0.61, "density_g_per_cm3": 4.25, "volume_Å3_per_atom": 16.84, "magnetic_order": "none", "dimensions_of_bonding": 3, "is_polar": true, "nearest_neighbours_Å": {"Nb–Al": 2.8, "Al–Al": 2.81, "Zr–Al": 2.81}, "neighbours": {"Zr1, Zr2 and Zr3": "12 Al at 2.81 to 3.01 Å [cuboctahedron]", "Nb": "12 Al (4 at 2.80, 4 at 2.81 and 4 at 2.95 Å) [cuboctahedron]", "Al1, Al3 and Al4": "4 Zr at 2.81 Å and 8 Al at 2.90 to 2.96 Å [cuboctahedron]", "Al2": "4 Nb at 2.81 Å and 8 Al (4 at 2.86 and 4 at 2.89 Å) [cuboctahedron]", "Al5 and Al6": "8 Al at 2.81 to 2.94 Å and 4 Zr at 2.86 to 3.01 Å [cuboctahedron]", "Al7 and Al8": "2 Nb at 2.80 to 2.95 Å, 8 Al at 2.81 to 2.96 Å and 2 Zr at 2.86 to 2.99 Å [cuboctahedron]"}, "shortest_distances_of_other_pairs_Å": {"Zr–Zr": 3.97, "Nb–Nb": 3.97}, "lowest_mixture_of_other_formulas": [{"formula": "ZrAl3", "space_group": "I4/mmm", "share_of_atoms": 0.75, "formation_energy_eV_per_atom": -0.525, "structure_is_from": "the Materials Project"}, {"formula": "NbAl3", "space_group": "I4/mmm", "share_of_atoms": 0.25, "formation_energy_eV_per_atom": -0.481, "structure_is_from": "the Materials Project"}], "energy_above_that_mixture_meV_per_atom": 26}, "notes_on_the_results": {"notes": ["No lower state came from starting with parallel or opposed spins."]}, "run_times": {"relaxation_and_ground_state": ["The learned potential PET-MAD, first guess at the structure, which DFT may not use (16 atoms): 10 s on 4 vCPUs (AMD EPYC).", "r²SCAN single point, 8 runs (16 atoms): from 10 s (128 k-points, light settings) to 25 s (324 k-points) on 4 vCPUs (AMD EPYC), summing to 2.2 min.", "r²SCAN single point, 3 runs (32 atoms, spin-polarised, light settings): from 14 s (81 k-points) to 28 s (98 k-points) on 16 vCPUs (AMD EPYC), summing to 57 s.", "r²SCAN relaxation, 2 runs (16 atoms): 14 s (196 k-points, 7 steps) and 16 s (324 k-points, 4 steps) on 16 vCPUs (AMD EPYC).", "r²SCAN single point with band energies (16 atoms, 196 k-points, bands at 111 k-points): 14 s on 16 vCPUs (AMD EPYC).", "Together these used 36 vCPU-minutes."]}}